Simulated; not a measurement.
{"formula": "Cs2HgPb", "space_group": "Cmcm", "property": "refractive index and optical absorption", "method": {"name": "r²SCAN with spin–orbit coupling, by independent particles, with the shift that would give HSE06's gap without the coupling, and without excitons, local fields or phonons", "program": "dft", "known_error": "In our tests it missed 15 measured gaps of compounds of Tl, Pb or Bi by 0.4 eV on average, mostly too low, and eight refractive indices were 4% too high."}, "notes": ["Each transition is smeared by 0.1 eV, which limits how well an onset is placed.", "The remaining notes are on the crystal's structure and ground state.", "Without spin–orbit coupling, the gap in r²SCAN of a compound of Pb, Bi or Po can be far wider than the real one, as it is in PbTe and Bi₂Te₃."], "structure": {"cell": {"a": 12.171, "b": 8.558, "c": 7.379}, "sites": [["Cs", "8g", 0.1663, 0.3321, 0.25], ["Hg", "4a", 0, 0, 0], ["Pb", "4c", 0, 0.745, 0.25]], "relaxed_in": "r²SCAN", "starting_structure": "a calculated one from the Open Quantum Materials Database"}, "values": {"refractive_index_at_long_wavelengths": 3.43, "electronic_permittivity": 11.8, "refractive_index_at_589_nm": 2.69, "refractive_index_at_589_nm_by_polarisation": {"along a": 2.42, "along b": 3.16, "along c": 2.71}, "birefringence_at_long_wavelengths": 0.889, "birefringence_at_589_nm": 0.743, "abbe_number": null, "onset_of_direct_absorption_at_1_per_μm_eV": 0.85, "onset_above_band_gap_eV": 0.09, "onset_of_direct_absorption_at_10_per_μm_eV": 1.31, "direct_absorption_at_589_nm_per_μm": 57, "efficiency_of_an_ideal_solar_cell_0.5_μm_thick_by_direct_absorption_percent": 23.8}, "ground_state": {"method": "r²SCAN", "program": "dft", "energy_above_hull_meV_per_atom": 0, "magnetic_order": "none"}, "notes_on_the_results": {"notes": ["Every transition is moved up by 0.12 eV, which without the coupling would make the least direct gap 0.71 eV, as in HSE06. The coupling widens r²SCAN's least direct gap by 0.07 eV, to 0.66 eV, which the shift makes 0.78 eV. It widens r²SCAN's band gap by 0.06 eV, and the same change turns the 0.71 eV in HSE06 into 0.77 eV.", "Some polarisation reaches 1 per μm at 0.78 eV, and at 1.03 eV all of them do, a spread of 0.25 eV. By axis, it is first reached at 0.78 eV along a, 1.03 eV along b and 1.01 eV along c.", "Up to 8 eV, the mean ε₂, smoothed by 0.1 eV, has peaks of 20 at 1.8 eV and 3.6 at 5.3 eV.", "Light of 589 nm lies above the direct gap, so the index there is the real part of a complex one, which we haven't tested and which can change fast with the wavelength. The mean index doesn't rise from 656 nm to 486, where it is 3.46 and 1.86, so it has no Abbe number.", "Sunlight (AM1.5G) offers 56.6 mA/cm² above the band gap of 0.77 eV, of which a film 500 nm thick on a mirror, with no reflection at its front, absorbs 53.4. With only the radiative loss of a perfect absorber with that gap, a film's efficiency would be 23.8%.", "Without the coupling, by the same functional and shift, absorption would reach 1 per μm at 0.79 eV, which is 0.08 eV above its band gap of 0.71 eV; the spread between polarisations would be 0.41 eV; at 589 nm the absorption would be 72 per μm and the index 2.44; a film's efficiency would be 22.2%.", "The onsets share the error of HSE06's gap. In our tests on 27 semiconductors to which it gave under 1 eV, HSE06 missed the measured gap by 0.2 eV on average."]}, "run_times": {"this_property": ["r²SCAN single point, 2 runs (8 atoms): 9 s (3×3×3 k-mesh) and 18 s (5×5×5 k-mesh) on 4 vCPUs (Intel Xeon).", "HSE06 single point with band energies (8 atoms, 60 k-points, bands at 10 k-points): 26 s on 32 vCPUs (AMD EPYC).", "r²SCAN+SOC single point with band energies (8 atoms, 48 k-points, with a search for the band edges over many further k-points): 13 s on 16 vCPUs (AMD EPYC).", "r²SCAN+SOC ground state and band symmetries (8 atoms, 4×4×4 k-mesh): 72 s on 16 vCPUs (Intel Xeon).", "r²SCAN+SOC single point with independent-particle optics (8 atoms, 64 k-points, 1,728-point k-mesh for the optics, 230 bands): 5.3 min on 16 vCPUs (AMD EPYC).", "r²SCAN single point with independent-particle optics (8 atoms, 64 k-points, 1,728-point k-mesh for the optics, 115 bands): 77 s on 16 vCPUs (Intel Xeon).", "r²SCAN single point with independent-particle optics (8 atoms, 105 k-points, 115 bands, k·p interpolation between the k-points): 1.8 min on 4 vCPUs (Intel Xeon).", "Together these used 2.5 vCPU-hours."]}}